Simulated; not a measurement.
{"formula": "Na2MnGe2Se6", "space_group": "I4/mcm", "property": "relaxed structure and ground state", "method": {"name": "vdW-DF2", "program": "VASP 6.6.1", "in_general": "The crystal is relaxed with density functional theory in VASP, a plane-wave PAW code, using vdW-DF2, a nonlocal van der Waals functional, with spin. DFT starts from a learned potential's guess (PET-MAD or PET-OMat) where that lies near the starting structure, and from the starting structure too where the guess goes far. A few collinear magnetic orders are tried wherever a moment survives, and the relaxation keeps the starting symmetry unless such an order lowers it. All this is at 0 K, for perfectly ordered crystals, without zero-point energy, spin–orbit coupling or a Hubbard U. VASP gives the energies, forces and stresses, and our own optimiser moves the atoms and the cell, with the stress corrected for the finite cutoff.", "caveats": ["This functional's exchange is a GGA's, which makes a magnetic insulator's gap far too narrow, or closes it. In our test rev-vdW-DF2 gave NiCl₂ 1.0 eV, where HSE06 gave 4.2."]}, "notes": ["This functional's exchange is a GGA's, which makes a magnetic insulator's gap far too narrow, or closes it. In our test rev-vdW-DF2 gave NiCl₂ 1.0 eV, where HSE06 gave 4.2."], "values": {"volume_Å3_per_atom": 29.33, "density_g_per_cm3": 3.71, "formation_energy_eV_per_atom": -0.591, "band_gap_eV": 0.82, "least_direct_gap_eV": 0.85, "magnetic_order": "antiferromagnetic", "net_spin_moment_μB_per_formula_unit": 0.0, "largest_atomic_spin_moment_μB": 4.16}, "structure": {"cell": {"a": 8.08, "c": 19.764}, "sites": [["Na", "8f", 0, 0, 0.1236], ["Mn", "4b", 0, 0.5, 0.25], ["Ge", "8g", 0, 0.5, 0.0841], ["Se", "8h", 0.1638, 0.6638, 0], ["Se", "16l", 0.1685, 0.6685, 0.3396]], "relaxed_in": "vdW-DF2", "starting_structure": "a measured one from the Crystallography Open Database", "before_relaxation": {"space_group": "I4/mcm", "cell": {"a": 7.772, "c": 19.077}, "sites": [["Na", "8f", 0, 0, 0.113], ["Mn", "4b", 0, 0.5, 0.25], ["Ge", "8g", 0, 0.5, 0.0842], ["Se", "8h", 0.1624, 0.6624, 0], ["Se", "16l", 0.1705, 0.6705, 0.3423]]}}, "measured": ["Measured at 153 K: a = 7.772 Å and c = 19.077 Å (Zhou et al., Journal of Materials Chemistry C, 2016; COD 7235124). The relaxed volume is 12.0% larger. In the measured cell, the relaxed fractional coordinates put every atom within 0.21 Å of its measured place."], "notes_on_the_results": {"notes": ["Relaxed Na₂MnGe₂Se₆: space group I4/mcm, 22 atoms in the primitive cell, 29.33 Å³ per atom, 3.71 g/cm³", "Neighbours: Na has 4 Se at 3.09 Å [NaSe₄, all to one side, with angles of 87 and 153°]. Mn has 4 Se at 2.62 Å [MnSe₄ tetrahedron, angles 95 to 117°]. Ge has 4 Se (2 at 2.45 and 2 at 2.50 Å) [GeSe₄ tetrahedron, angles 97 to 114°]. Se1 has 2 Ge at 2.50 Å (83° apart). Se2 has 1 Ge at 2.45 Å, 1 Mn at 2.62 Å (Ge–Se–Mn 81°) and 2 Na at 3.09 Å. The shortest Mn–Ge distance is 3.28 Å and Ge–Ge 3.32 Å.", "DFT ends in this structure both from the starting structure and from a learned potential's guess.", "Formation energy: −0.591 eV per atom, from bcc Na (space group Im-3m), antiferromagnetic γ-Mn (space group I4/mmm, not its usual form), Ge (space group Fd-3m) and trigonal Se (space group P3_121).", "Magnetism: antiferromagnetic, with no net moment. Spins are opposed in all of the Mn–Mn pairs at 5.71 Å and in none at 8.08 Å. The spins form alternating (100) layers, 4.0 Å apart. The moments within atomic spheres, whose radii are about 0.4 of each atom's shortest bond and so grow with it, are Mn ±4.16 μB.", "This is the lowest state found from seven collinear starts. On the structure relaxed from parallel spins, rougher runs with fewer k-points give the states these energies in meV per Mn, by the share of Mn–Mn pairs that are opposed: this order (all at 5.71 Å and none at 9.88 Å), −13.7; half at 5.71 Å and half at 9.88 Å, −12.4; none at 5.71 Å and all at 9.88 Å, −12.3; half at 5.71 Å and all at 9.88 Å, −9.9; parallel, 0. With the full k-points, and relaxed only where that promised a gain, this state lies 15.9 meV per Mn below parallel spins. Relaxing this order promised next to no gain, so its structure is the one to which the parallel start relaxed. The list leaves out further states, from −8.7 up.", "Band gap (vdW-DF2): 0.82 eV, indirect. The least direct gap is 0.85 eV. That is in the zone of the magnetic cell, which is twice as large as the crystal's primitive cell and folds its bands."]}, "run_times": {"this_calculation": ["VASP, vdW-DF2 single point, 15 runs (spin-polarised): from 81 s (22 atoms, 9 k-points, light settings) to 14 min (44 atoms, 16 k-points, light settings) on 32 vCPUs, summing to 96 min.", "The learned potential PET-OMat, finite-difference Hessian to precondition DFT's relaxation, 2 runs (22 atoms): 10 to 11 s each on 4 vCPUs (AMD EPYC).", "VASP, vdW-DF2 relaxation, 2 runs (22 atoms, spin-polarised): 7.2 min (9 k-points, 5 steps) and 12 min (16 k-points, 4 steps) on 32 vCPUs (AMD EPYC).", "VASP, vdW-DF2 single point with band energies (44 atoms, 16 k-points, bands at 45 k-points, spin-polarised): 78 min on 32 vCPUs (AMD EPYC).", "Together these used 103 vCPU-hours."]}}